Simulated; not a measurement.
{"formula": "MgMoO4", "space_group": "C2/m", "property": "relaxed structure and ground state", "method": {"name": "AM05", "program": "VASP 6.6.1", "in_general": "The crystal is relaxed with density functional theory in VASP, a plane-wave PAW code, using AM05, a GGA functional, with spin. DFT starts from a learned potential's guess (PET-MAD or PET-OMat) where that lies near the starting structure, and from the starting structure too where the guess goes far. A few collinear magnetic orders are tried wherever a moment survives, and the relaxation keeps the starting symmetry unless such an order lowers it. All this is at 0 K, for perfectly ordered crystals, without zero-point energy, spin–orbit coupling, a Hubbard U or long-range dispersion forces. VASP gives the energies, forces and stresses, and our own optimiser moves the atoms and the cell, with the stress corrected for the finite cutoff."}, "values": {"volume_Å3_per_atom": 13.61, "density_g_per_cm3": 3.75, "band_gap_eV": 3.76, "least_direct_gap_eV": 3.79, "magnetic_order": "none"}, "structure": {"cell": {"a": 10.335, "b": 9.344, "c": 7.059, "beta": 106.67}, "sites": [["Mg", "4g", 0, 0.1798, 0], ["Mg", "4i", 0.2017, 0, 0.3588], ["Mo", "4h", 0, 0.2503, 0.5], ["Mo", "4i", 0.2705, 0, 0.9056], ["O", "4i", 0.1409, 0, 0.0388], ["O", "4i", 0.202, 0, 0.6475], ["O", "8j", 0.0422, 0.1529, 0.3052], ["O", "8j", 0.1339, 0.3454, 0.0283], ["O", "8j", 0.1404, 0.3559, 0.6072]], "relaxed_in": "AM05", "starting_structure": "a measured one from the Crystallography Open Database", "before_relaxation": {"space_group": "C2/m", "cell": {"a": 10.157, "b": 9.246, "c": 7.03, "beta": 105.9}, "sites": [["Mg", "4g", 0, 0.1766, 0], ["Mg", "4i", 0.1986, 0, 0.3593], ["Mo", "4h", 0, 0.2534, 0.5], ["Mo", "4i", 0.2712, 0, 0.9047], ["O", "4i", 0.1393, 0, 0.0383], ["O", "4i", 0.2003, 0, 0.6318], ["O", "8j", 0.0387, 0.1513, 0.3036], ["O", "8j", 0.1309, 0.3482, 0.0225], ["O", "8j", 0.1342, 0.3573, 0.6113]]}}, "measured": ["Measured at 293 K: a = 10.157 Å, b = 9.246 Å, c = 7.030 Å and β = 105.90° (Gemmi et al., Journal of Applied Crystallography, 2015; COD 2300504). The relaxed volume is 2.9% larger. In the measured cell, the relaxed fractional coordinates put every atom within 0.11 Å of its measured place."], "notes_on_the_results": {"notes": ["Relaxed MgMoO₄: space group C2/m, 24 atoms in the primitive cell, 13.61 Å³ per atom, 3.75 g/cm³", "Neighbours: Mg1 and Mg2 have 6 O at 2.04 to 2.19 Å [MgO₆ octahedron, angles 80 to 99°]. Mo1 and Mo2 have 4 O at 1.74 to 1.84 Å [MoO₄ tetrahedron, angles 105 to 119°]. O1 has 1 Mo at 1.84 Å and 3 Mg (1 at 2.16 and 2 at 2.19 Å). O2, O4 and O5 have 1 Mo at 1.74 to 1.75 Å and 1 Mg at 2.04 to 2.08 Å. O3 has 1 Mo at 1.80 Å and 2 Mg at 2.09 and 2.13 Å. The shortest Mg–Mg distance is 3.25 Å and Mg–Mo 3.46 Å.", "Elemental O couldn't be calculated in AM05, so there is no formation energy.", "Magnetism: no moments survive from a start with parallel spins.", "Band gap (AM05): 3.76 eV, indirect, from the zone-boundary point k = (1, 0, 0) to Γ. The least direct gap is 3.79 eV, at Γ. Here k is in the reciprocal axes of the conventional cell."]}, "run_times": {"this_calculation": ["VASP, AM05 single point, 2 runs (24 atoms): 61 s (18 k-points, spin-polarised, light settings) and 3.1 min (75 k-points) on 32 vCPUs (AMD EPYC).", "The learned potential PET-OMat, finite-difference Hessian to precondition DFT's relaxation (24 atoms): 16 s on 4 vCPUs (Intel Xeon).", "VASP, AM05 relaxation (24 atoms, 18 k-points, 5 steps): 3.4 min on 32 vCPUs (AMD EPYC).", "VASP, AM05 single point with band energies (24 atoms, 36 k-points, bands at 131 k-points): 7.6 min on 32 vCPUs (AMD EPYC).", "Together these used 8.1 vCPU-hours."]}}